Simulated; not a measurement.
{"material": "amorphous Al₇₄Ge₁₄Si₁₂ oxide", "family": "silicate glasses and oxynitrides", "design": {"base": "Al", "second": "Ge", "second_percent": 14, "third": "Si", "third_percent": 12, "fourth": null, "fourth_percent": 0, "nitrogen": 0}, "nominal_atomic_percent": {"Al": 28.14, "Ge": 5.32, "O": 61.98, "Si": 4.56}, "method": "One cell of this glass, which learned potentials quenched from the melt and DFT then relaxed. One cell's values scatter about the glass's. Springs kept the hot anions from pairing. So fast a quench leaves more disorder than a real glass has, and the composition may really crystallise or unmix. VASP then calculated the cells in r²SCAN+rVV10 at one k-point, without spin. A cell counts as relaxed if no force is over 0.15 eV/Å. A learned potential proposes how the ions follow a strain or a field, and directions in which it slides are pinned. That can leave one cell's modulus a fifth too high. The moduli are Voigt's averages, an upper bound. Neighbours are counted within 1.32 times the cation's usual distance to its three nearest anions, and their means are over the cations. The mean bond length averages each kind of bond's median. The formation energy is from the elements' crystals and molecules, whose runs had their own cutoff and k-meshes, with no correction. The electrons' responses are plain r²SCAN's. The spectrum is of independent electrons on a finer mesh, with the empty bands raised by HSE06's shift. Tauc's line is fitted where α is 30,000 to 200,000 per cm, and no gap is given where it ends well below the cells' lowest transitions. The index is at 633 nm, from ε∞ in a finite field, with that spectrum's dispersion.", "check_against_measurements": {"summary": "Against measurements on dense films and bulk glasses of oxides and oxynitrides, this method's mean error, and its root-mean-square error in a change, were: density 1% low and 5% (45 cases); Young's modulus 18% low and 21% (29 cases); index 1% high and 3% (34 cases); dielectric constant κ 3% low and 37% (76 cases); Tauc gap 13% low and 23% (31 cases, and 1 with no value). Over amorphous materials of all sorts, they were 1% high and 2% for 50 bond lengths, and 1% high and 13% for 53 coordination numbers. No formation energy or thermal conductivity was compared.", "properties": {"density": {"bar": "met", "least_change_taken_as_resolved": "12%"}, "Young's modulus": {"bar": "missed, with an error in a change of 21% (23% among films), against a bar of 11% and 64% for predicting no change", "least_change_taken_as_resolved": "26%"}, "refractive index": {"bar": "missed, with an error in a change of 4.1% among films, against a bar of 3.5% and 19% for predicting no change", "least_change_taken_as_resolved": "7%"}, "dielectric constant κ": {"bar": "missed, with an error in a change of 37% (45% among films), against a bar of 15% and 90% for predicting no change", "least_change_taken_as_resolved": "57%"}, "Tauc gap": {"bar": "missed, with an error in a change of 23%, against a bar of 9% and 39% for predicting no change", "least_change_taken_as_resolved": "26%"}, "mean bond length": {"bar": "missed, with an error in a change of 2.7% among films, against a bar of 2% and 22% for predicting no change", "least_change_taken_as_resolved": "4%"}, "mean coordination number": {"bar": "missed, with an error in a change of 13% (15% among films), against a bar of 10% and 69% for predicting no change", "least_change_taken_as_resolved": "17%"}}}, "atoms_in_the_cell": {"Al": 28, "Ge": 5, "O": 62, "Si": 5}, "density_g_per_cm3": 3.392, "youngs_modulus_gpa": 155.503, "mean_coordination": 4.5, "mean_bond_length_angstrom": 1.79, "formation_energy_ev_per_atom": -2.944, "bulk_modulus_gpa": 113.199, "shear_modulus_gpa": 61.171, "failures": [], "structure_from_the_learned_potential": {"cubic_cell_side_angstrom": 10.342, "positions_angstrom": {"Al": [[0.823, 1.95, 7.554], [2.612, 3.585, 8.551], [4.316, 8.672, 9.288], [7.524, 5.485, 0.8], [9.582, 3.624, 9.249], [9.033, 7.485, 2.312], [4.401, 6.598, 1.054], [0.947, 1.951, 2.929], [2.381, 0.72, 0.221], [9.827, 4.719, 6.237], [1.515, 6.521, 1.637], [9.089, 9.957, 4.076], [8.808, 1.997, 6.024], [2.295, 4.637, 3.553], [3.462, 7.452, 4.218], [7.834, 9.69, 1.015], [2.071, 6.693, 9.356], [7.782, 5.789, 7.796], [5.369, 5.495, 8.786], [4.023, 1.984, 2.826], [7.002, 1.164, 3.345], [2.972, 3.046, 5.412], [9.579, 7.661, 6.604], [7.332, 2.314, 0.449], [8.459, 0.6, 8.527], [2.179, 6.085, 6.444], [9.416, 7.919, 9.565], [5.647, 4.004, 2.561]], "Ge": [[6.084, 3.998, 5.889], [3.268, 10.205, 5.281], [8.111, 5.542, 4.297], [1.303, 9.333, 2.672], [6.573, 8.266, 4.486]], "O": [[3.287, 1.418, 4.534], [5.148, 7.566, 3.932], [4.729, 0.321, 2.54], [2.36, 1.602, 1.873], [8.68, 9.658, 9.768], [2.537, 4.825, 5.345], [8.334, 6.09, 6.025], [5.847, 2.41, 3.498], [4.705, 2.926, 1.299], [9.133, 4.658, 7.938], [5.748, 5.661, 1.619], [3.962, 10.07, 0.05], [8.384, 7.275, 0.663], [2.791, 6.042, 0.501], [6.017, 2.03, 9.644], [2.382, 5.45, 8.135], [0.596, 7.069, 10.244], [3.945, 8.167, 1.644], [9.501, 4.536, 4.47], [9.914, 2.724, 2.142], [8.931, 9.254, 2.348], [10.281, 2.994, 6.333], [2.647, 8.327, 8.689], [0.88, 3.132, 8.967], [4.353, 4.115, 9.175], [9.683, 0.946, 7.315], [8.731, 5.535, 2.403], [7.507, 1.005, 1.611], [9.488, 8.787, 5.275], [2.729, 6.347, 3.07], [4.614, 3.243, 6.104], [6.213, 9.067, 0.913], [9.37, 4.589, 0.341], [1.483, 0.435, 8.913], [7.544, 3.181, 6.275], [0.938, 4.936, 2.199], [7.091, 9.817, 3.924], [2.081, 10.061, 6.56], [4.738, 6.958, 9.59], [2.414, 2.586, 7.066], [6.768, 8.347, 6.208], [0.24, 8.578, 7.94], [4.929, 10.059, 5.774], [8.533, 1.308, 4.418], [0.435, 6.278, 6.405], [3.181, 2.148, 9.677], [8.595, 2.139, 9.518], [6.066, 5.362, 7.144], [1.563, 3.071, 4.077], [3.093, 7.432, 5.907], [8.559, 7.338, 8.13], [6.996, 5.415, 9.434], [7.201, 3.753, 1.432], [5.42, 9.298, 8.234], [2.675, 9.105, 3.911], [7.24, 0.444, 7.225], [0.521, 7.681, 2.613], [7.831, 7.239, 3.699], [1.491, 9.663, 1.012], [3.876, 3.833, 3.312], [0.455, 0.283, 3.531], [6.47, 4.827, 4.274]], "Si": [[6.102, 9.69, 6.884], [4.652, 2.717, 10.062], [1.591, 9.443, 7.993], [9.808, 4.292, 1.9], [4.771, 9.546, 1.426]]}}, "structure_relaxed_by_dft": {"cubic_cell_side_angstrom": 10.329, "positions_angstrom": {"Al": [[0.834, 1.936, 7.558], [2.613, 3.581, 8.545], [4.303, 8.662, 9.287], [7.513, 5.486, 0.793], [9.573, 3.624, 9.243], [9.019, 7.476, 2.31], [4.391, 6.584, 1.048], [0.948, 1.944, 2.927], [2.373, 0.722, 0.222], [9.824, 4.716, 6.231], [1.51, 6.506, 1.629], [9.083, 9.945, 4.079], [8.814, 2.003, 6.018], [2.288, 4.628, 3.545], [3.458, 7.437, 4.205], [7.824, 9.674, 1.021], [2.055, 6.68, 9.339], [7.768, 5.776, 7.782], [5.357, 5.491, 8.763], [4.022, 1.983, 2.829], [7.01, 1.176, 3.352], [2.957, 3.038, 5.409], [9.562, 7.645, 6.6], [7.329, 2.311, 0.456], [8.446, 0.603, 8.519], [2.188, 6.083, 6.435], [9.399, 7.913, 9.549], [5.644, 4.001, 2.558]], "Ge": [[6.073, 3.982, 5.862], [3.265, 10.188, 5.267], [8.107, 5.54, 4.285], [1.295, 9.319, 2.662], [6.559, 8.269, 4.48]], "O": [[3.272, 1.42, 4.526], [5.14, 7.57, 3.905], [4.707, 0.315, 2.558], [2.357, 1.599, 1.871], [8.666, 9.649, 9.76], [2.54, 4.822, 5.338], [8.332, 6.08, 6.015], [5.846, 2.413, 3.504], [4.717, 2.908, 1.297], [9.123, 4.651, 7.929], [5.741, 5.654, 1.612], [3.954, 10.067, 0.057], [8.364, 7.266, 0.661], [2.784, 6.028, 0.492], [6.023, 2.013, 9.629], [2.39, 5.438, 8.122], [0.584, 7.059, 10.232], [3.922, 8.153, 1.627], [9.504, 4.532, 4.459], [9.897, 2.707, 2.139], [8.929, 9.246, 2.347], [10.282, 2.997, 6.336], [2.636, 8.313, 8.687], [0.884, 3.131, 8.965], [4.357, 4.103, 9.158], [9.673, 0.945, 7.311], [8.718, 5.53, 2.406], [7.491, 1.003, 1.615], [9.478, 8.768, 5.273], [2.72, 6.334, 3.064], [4.606, 3.221, 6.095], [6.202, 9.054, 0.927], [9.356, 4.589, 0.346], [1.48, 0.444, 8.897], [7.545, 3.185, 6.257], [0.938, 4.92, 2.191], [7.092, 9.82, 3.925], [2.075, 10.045, 6.55], [4.737, 6.95, 9.574], [2.419, 2.575, 7.064], [6.749, 8.331, 6.208], [0.229, 8.566, 7.938], [4.934, 10.062, 5.747], [8.539, 1.315, 4.414], [0.446, 6.276, 6.406], [3.176, 2.142, 9.67], [8.594, 2.14, 9.515], [6.056, 5.355, 7.122], [1.554, 3.069, 4.075], [3.105, 7.43, 5.898], [8.543, 7.322, 8.121], [6.982, 5.4, 9.417], [7.202, 3.752, 1.435], [5.383, 9.302, 8.219], [2.667, 9.084, 3.899], [7.231, 0.446, 7.22], [0.517, 7.662, 2.607], [7.817, 7.24, 3.69], [1.474, 9.655, 0.997], [3.868, 3.827, 3.297], [0.459, 0.284, 3.535], [6.459, 4.824, 4.252]], "Si": [[6.086, 9.684, 6.877], [4.653, 2.704, 10.044], [1.584, 9.428, 7.985], [9.787, 4.28, 1.908], [4.756, 9.536, 1.436]]}}, "run_times": ["melt and quench on the learned potential PET-MAD-S 1.6 (with VASP's single points, to correct its pressure), 6 runs (97 to 100 atoms): 5,281 to 7,344 s each on 4 vCPUs (AMD EPYC).", "r²SCAN+rVV10 relaxation in VASP, 6 runs (97 to 100 atoms): 295 to 597 s each on 16 vCPUs (AMD EPYC, Intel Xeon).", "r²SCAN response to a field in VASP, 4 runs (97 to 100 atoms): 605 to 1,453 s each on 16 vCPUs (AMD EPYC, Intel Xeon).", "r²SCAN+rVV10 force constants in VASP, 4 runs (97 to 100 atoms): 597 to 959 s each on 16 vCPUs (AMD EPYC, Intel Xeon).", "r²SCAN+rVV10 elastic constants in VASP, 5 runs (97 to 100 atoms): 965 to 1,771 s each on 16 vCPUs (AMD EPYC, Intel Xeon).", "HSE06 levels in VASP, 4 runs (97 to 100 atoms): 75 to 179 s each on 16 vCPUs (AMD EPYC, Intel Xeon).", "r²SCAN optical spectrum in VASP, 4 runs (97 to 100 atoms): 336 to 679 s each on 16 vCPUs (AMD EPYC, Intel Xeon).", "r²SCAN+rVV10 elastic constants in VASP, with no result: 1,125 s on 16 vCPUs (Intel Xeon)."]}